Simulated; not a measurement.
{"formula": "TiTaVRh", "space_group": "P4mm", "property": "relaxed structure and formation energy", "method": {"name": "r²SCAN", "program": "dft", "known_error": "On magnetic metals in our tests, it missed measured formation enthalpies by 0.08 eV per atom and volumes by 2% on average. Its competing phases and elements may have used any of our builds. Put on one zero, their energies agreed within 0.13 meV per atom in nine of ten, but about one magnetic run in fifty ended in another state."}, "notes": ["A learned potential took the relaxation's first steps, and DFT finished it. No distortion of lower symmetry was looked for, except any that an order of spins or orbitals brings, so the crystal may be unstable against one.", "The values with spin–orbit coupling rest on a further run, with no atom moved and the spins started along c. All the others leave it out.", "The hull is built from a list of measured and predicted phases of these elements, in the same method. Most of those were relaxed by a learned potential and then loosely by DFT, which in a few left the potential's cell as it was.", "In our tests the cohesive energies of 22 transition metals missed by 0.4 eV per atom on average, and a compound carries its elements' errors in proportion.", "The states at the Fermi level are averaged over about 0.1 eV.", "The formation energy is relative to ω-Ti (lower in r²SCAN than its usual form), bcc Ta, bcc V and fcc Rh.", "Our list of phases has no other structure of this formula, so none was compared."], "caution": "Some of these results are doubtful; see the notes after them.", "values": {"formation_energy_eV_per_atom": -0.419, "energy_above_hull_meV_per_atom": 51, "cohesive_energy_eV_per_atom": 6.11, "band_gap_eV": 0.0, "states_at_fermi_level_per_eV_per_atom": 0.53, "unenhanced_sommerfeld_coefficient_mJ_per_K2_per_mol_of_atoms": 1.24, "density_g_per_cm3": 10.39, "volume_Å3_per_atom": 15.29, "magnetic_order": "antiferromagnetic", "kind_of_order_is_decided_in_this_method": false, "net_moment_μB_per_formula_unit": 0.0, "formation_energy_with_spin_orbit_eV_per_atom": -0.421, "band_gap_with_spin_orbit_eV": 0.0, "states_at_fermi_level_with_spin_orbit_per_eV_per_atom": 0.54, "dimensions_of_bonding": 3, "is_polar": true, "nearest_neighbours_Å": {"Ti–V": 2.68, "Ta–V": 2.7, "Ti–Rh": 2.71}, "neighbours": {"Ti": "4 V at 2.68 Å, 4 Rh at 2.71 Å, 4 Ti at 3.11 Å and 2 Ta at 3.12 and 3.22 Å", "Ta": "4 V at 2.70 Å, 4 Rh at 2.74 Å, 4 Ta at 3.11 Å and 2 Ti at 3.12 and 3.22 Å", "V": "4 Ti at 2.68 Å, 4 Ta at 2.70 Å, 4 V at 3.11 Å and 2 Rh at 3.13 and 3.20 Å", "Rh": "4 Ti at 2.71 Å, 4 Ta at 2.74 Å, 4 Rh at 3.11 Å and 2 V at 3.13 and 3.20 Å"}, "lowest_mixture_of_other_formulas": [{"formula": "Ti6VRh5", "space_group": "Cmmm", "share_of_atoms": 0.462, "formation_energy_eV_per_atom": -0.73, "structure_is_from": "Alexandria"}, {"formula": "TaV2", "space_group": "P6_3/mmc", "share_of_atoms": 0.317, "formation_energy_eV_per_atom": -0.136, "structure_is_by_analogy": true}, {"formula": "Ta3Rh", "space_group": "Pm-3n", "share_of_atoms": 0.192, "formation_energy_eV_per_atom": -0.364, "structure_is_by_analogy": true}, {"formula": "Ti2Rh", "space_group": "I4/mmm", "share_of_atoms": 0.029, "formation_energy_eV_per_atom": -0.667, "structure_is_from": "the Materials Project"}], "energy_above_that_mixture_meV_per_atom": 51}, "structure": {"cell": {"a": 3.107, "c": 6.335}, "sites": [["Ti", "1a", 0, 0, 0], ["Ta", "1a", 0, 0, 0.4918], ["V", "1b", 0.5, 0.5, 0.2434], ["Rh", "1b", 0.5, 0.5, 0.7491]], "relaxed_in": "r²SCAN", "before_relaxation": {"source": "a calculated one from the Alexandria database", "space_group": "P4mm", "cell": {"a": 3.119, "c": 6.344}, "sites": [["Ti", "1a", 0, 0, 0], ["Ta", "1a", 0, 0, 0.4855], ["V", "1b", 0.5, 0.5, 0.2395], ["Rh", "1b", 0.5, 0.5, 0.7473]]}}, "notes_on_the_results": {"notes": ["The TaV₂ in the mixture lies 15 meV per atom below a measured form, which is in space group Fd-3m (COD 1527465).", "The magnetic order is undecided, since the lowest states are too close to rank with confidence. Only some starts reach its moments, and DFT often gives such a metal moments that the real one lacks, so this one's may not be real."]}, "run_times": {"relaxation_and_ground_state": ["The learned potential PET-OMat, first guess at the structure, which DFT may not use (4 atoms): 9 s on 4 vCPUs (AMD EPYC).", "r²SCAN single point, 11 runs: from 8 s (4 atoms, 512 k-points, light settings) to 35 s (8 atoms, 256 k-points, spin-polarised, light settings) on 4 vCPUs (AMD EPYC), summing to 3.1 min.", "r²SCAN single point, 2 runs (spin-polarised): 21 s (8 atoms, 1,734 k-points) and 22 s (16 atoms, 128 k-points, light settings) on 16 vCPUs (AMD EPYC).", "r²SCAN relaxation, 2 runs (4 atoms, 576 k-points, 6 steps): 13 to 14 s each on 4 vCPUs (AMD EPYC).", "r²SCAN relaxation, 6 runs: from 16 s (8 atoms, 288 k-points, spin-polarised, 2 steps) to 39 s (4 atoms, 3,388 k-points, spin-polarised, 6 steps) on 16 vCPUs (AMD EPYC), summing to 2.3 min.", "r²SCAN single point with band energies (8 atoms, 1,734 k-points, bands at 198 k-points, spin-polarised): 31 s on 16 vCPUs (AMD EPYC).", "r²SCAN single point with density of states (8 atoms, 200 k-points, 1,600-point k-mesh for the density of states, spin-polarised): 16 s on 16 vCPUs (AMD EPYC).", "r²SCAN+SOC single point with density of states (8 atoms, 200 k-points, 1,600-point k-mesh for the density of states): 36 s on 16 vCPUs (AMD EPYC).", "Together these used 85 vCPU-minutes."]}}